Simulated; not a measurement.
{"formula": "Sr2Sb2O2Se3", "space_group": "C2/m", "property": "point defect", "of": {"defect": "Sn on Sb's site"}, "method": {"name": "r²SCAN supercell at one k-point, searched from several starting structures in PBEsol, relaxed in VASP, given its energies by single points in our DFT code, corrected for its size, and set against HSE06's band edges", "program": "VASP 6.6.1 for the supercells' structures, with our DFT code for their energies, our DFT code for the band edges and the permittivity, and pydefect 0.10.1 for the correction", "known_error": "Twenty donors' levels were 0.15 eV from measured ones on average, but the seven deeper than 0.1 eV were 0.4 off and the worst 1.4; formation energies were 0.5 eV off for Schottky and Frenkel pairs, nearly all in halides, and a like calculation of neutral oxygen vacancies was 0.8 eV off. All those tests but the oxygen vacancies' had VASP's energies for the supercells, and not our DFT code's. The cells weren't relaxed again in our DFT code, which would usually change the energies only slightly."}, "notes": ["Only the nearest neighbours are listed, so longer bonds may be left out.", "The remaining notes are on the crystal's structure and ground state.", "A measured crystal that otherwise matches it is reported with a distortion to a lower symmetry, which the calculated one lacks."], "caution": "Some of these results are doubtful; see the notes after them.", "values": {"host_band_gap_eV": 1.16, "stable_charges": [0, -1], "transition_levels": [{"charges": "0/-1", "above_valence_band_eV": 0.0, "below_conduction_band_eV": 1.16, "kind": "shallow acceptor"}], "formation_energy_with_fermi_level_at_valence_band_top_eV": {"0": 0.62, "-1": 0.62}, "formation_energy_with_fermi_level_in_mid_gap_eV": 0.04, "growth_for_these_energies": {"favours_the_defect": "most", "chemical_potentials_from_elements_at_0_K_eV": {"Sn": -0.52, "Sb": 0.0}, "in_equilibrium_with": ["elemental Sb", "solid SrSe from the Materials Project", "solid Sr₃Sb₄Se₉ (structure by analogy)", "solid SrSnO₃ from the Materials Project"]}}, "structure": {"cell": {"a": 13.393, "b": 4.036, "c": 9.559, "beta": 123.41}, "sites": [["Sr", "4i", 0.1022, 0, 0.3938], ["Sb", "4i", 0.3082, 0, 0.8553], ["O", "4i", 0.3137, 0, 0.6547], ["Se", "2a", 0, 0, 0], ["Se", "4i", 0.3686, 0, 0.2966]], "relaxed_in": "r²SCAN", "starting_structure": "a measured one from the Crystallography Open Database"}, "ground_state": {"method": "r²SCAN", "program": "our DFT code", "energy_above_hull_meV_per_atom": 0, "magnetic_order": "none"}, "notes_on_the_results": {"notes": ["By its imaginary polar vibration the perfect crystal would distort at 0 K, and these numbers are for the undistorted form.", "Charges from +1 to −1 were calculated, in a supercell of 54 atoms whose images lie 10.1 Å apart. There, at one mean-value k-point, away from Γ, VASP relaxed nine defect structures with PBEsol, and then, with r²SCAN, the best at each charge that the defect held. A relaxation stops, often at its first step in the second functional, once it is predicted to gain under 4 meV more in the first or 8 meV in the second, and that gain is counted. One that runs out of steps may have up to 50 meV left. The size correction (after Kumagai and Oba) uses a static permittivity taken as 9 to over 200 by axis. In our DFT code's perturbation theory with r²SCAN a polar vibration is imaginary, at 20i cm⁻¹, so the crystal has no static permittivity of its own, and that vibration is taken as real and very soft.", "Aligned by the mean electrostatic potential, HSE06's valence-band top lies 0.16 eV below r²SCAN's, and its conduction-band bottom 0.07 eV above r²SCAN's, whose gap is 0.93 eV with the supercell's settings. These values leave out spin–orbit coupling, which narrows the ground state's gap by 0.06 eV. Unless it is said below, a deep level stays put while those edges move, so its depth changes by that edge's shift.", "The formation energies and levels are from single points in our DFT code with r²SCAN, at the same k-point, on the structures that VASP relaxed: the perfect cell's and the defect's at charges of +1, 0 and −1. The elements' energies are our DFT code's too, as the chemical potentials are. The structures, the spins, the orbitals that decide which states count and the band masses are VASP's. So are r²SCAN's own gap and band edges above.", "The level (0/−1) is shallow: no deeper state of its hole was found by a search that began in PBEsol, and a hydrogen-like model with a calculated band mass of 0.37 free-electron masses binds it by under 0.01 eV.", "At a charge of −1, it has 1 O at 2.05 Å and 2 Se at 2.96 Å, where Sb had 1 O at 1.96 Å and 2 Se at 2.83 Å.", "With the Fermi level at the valence-band top, the formation energy is 0.85 eV at a charge of +1. By these runs that charge is never stable, and in a larger cell the defect may not keep it.", "O₂ is taken as no richer than at 1000 K and 1 bar, and all else is at 0 K. With the Fermi level less than 0.54 eV below the conduction-band bottom its energy is below zero, so it would form until it had pushed the Fermi level back.", "The remaining notes are on the crystal's structure and ground state.", "The crystal's relaxation began in space group P2_1/c with 18 atoms in the primitive cell, and ended within 0.03 Å of the higher symmetry of space group C2/m.", "Without spin–orbit coupling, a narrow gap in r²SCAN of a compound of Sb, Te, Hg or Tl can be too wide as well as too narrow."]}, "run_times": {"this_property": ["Our DFT code, r²SCAN single point (9 atoms, 48 k-points): 10 s on 4 vCPUs (Intel Xeon).", "Our DFT code, HSE06 single point with band energies (9 atoms, 81 k-points, bands at 6 k-points): 98 s on 16 vCPUs (AMD EPYC).", "Our DFT code, r²SCAN single point with band energies (9 atoms, 108 k-points, bands at 4 k-points): 15 s on 4 vCPUs (Intel Xeon).", "Our DFT code, r²SCAN DFPT Γ-point phonons, permittivity and Born charges with their ground state (9 atoms, 108 k-points, 375-point k-mesh for the density and further k-points of its own for the field's response): 1.9 min on 16 vCPUs (AMD EPYC).", "Our DFT code, r²SCAN DFPT Γ-point phonons with their ground state (9 atoms, 432 k-points): 68 s on 16 vCPUs (AMD EPYC).", "pydefect, finite-size charge corrections, 8 runs: 2 to 5 s each on 4 vCPUs, summing to 28 s.", "Our DFT code, r²SCAN single point, 4 runs (54 atoms, 1 k-point): from 63 s to 5.3 min (spin-polarised) on 4 vCPUs (Intel Xeon), summing to 8.9 min.", "Its runs, timed or not, include those on the perfect crystal, and any on an element, but not those behind its hull of competing phases."]}}